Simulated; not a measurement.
{"formula": "CaMg2Ni2", "space_group": "I4/mmm", "property": "relaxed structure and formation energy", "method": {"name": "r²SCAN", "program": "dft", "known_error": "On alloys and other crystals with few anions or none in our tests, it missed measured formation enthalpies by 0.05 eV per atom and volumes by 1.5% on average. Its competing phases and elements may have used any of our builds. Put on one zero, their energies agreed within 0.13 meV per atom in nine of ten, but about one magnetic run in fifty ended in another state."}, "notes": ["A learned potential took the relaxation's first steps, and DFT finished it. No distortion of lower symmetry was looked for, except any that an order of spins or orbitals brings, so the crystal may be unstable against one.", "The hull is built from a list of measured and predicted phases of these elements, in the same method. Most of those were relaxed by a learned potential and then loosely by DFT, which in a few left the potential's cell as it was.", "In our tests the cohesive energies of 22 transition metals missed by 0.4 eV per atom on average, and a compound carries its elements' errors in proportion.", "The states at the Fermi level are averaged over about 0.1 eV.", "The formation energy is relative to fcc Ca, hcp Mg and ferromagnetic fcc Ni.", "Our list of phases has no other structure of this formula, so none was compared."], "structure": {"cell": {"a": 4.152, "c": 10.962}, "sites": [["Ca", "2a", 0, 0, 0], ["Mg", "4d", 0, 0.5, 0.25], ["Ni", "4e", 0, 0, 0.3979]], "relaxed_in": "r²SCAN", "before_relaxation": {"source": "a calculated one from the Open Quantum Materials Database", "space_group": "I4/mmm", "cell": {"a": 4.153, "c": 11.039}, "sites": [["Ca", "2a", 0, 0, 0], ["Mg", "4d", 0, 0.5, 0.25], ["Ni", "4e", 0, 0, 0.3965]]}}, "values": {"formation_energy_eV_per_atom": -0.037, "energy_above_hull_meV_per_atom": 109, "cohesive_energy_eV_per_atom": 3.0, "band_gap_eV": 0.0, "states_at_fermi_level_per_eV_per_atom": 0.46, "unenhanced_sommerfeld_coefficient_mJ_per_K2_per_mol_of_atoms": 1.08, "density_g_per_cm3": 3.62, "volume_Å3_per_atom": 18.9, "magnetic_order": "none", "dimensions_of_bonding": 3, "is_polar": false, "nearest_neighbours_Å": {"Ni–Ni": 2.24, "Mg–Ni": 2.63, "Ca–Ni": 3.14}, "neighbours": {"Ca": "8 Ni at 3.14 Å and 8 Mg at 3.44 Å", "Mg": "4 Ni at 2.63 Å, 4 Mg at 2.94 Å and 4 Ca at 3.44 Å [distorted cuboctahedron]", "Ni": "1 Ni at 2.24 Å, 4 Mg at 2.63 Å and 4 Ca at 3.14 Å"}, "lowest_mixture_of_other_formulas": [{"formula": "MgNi2", "space_group": "P6_3/mmc", "share_of_atoms": 0.48, "formation_energy_eV_per_atom": -0.167, "structure_is_from": "the Materials Project"}, {"formula": "CaMg2", "space_group": "P6_3/mmc", "share_of_atoms": 0.36, "formation_energy_eV_per_atom": -0.131, "structure_is_from": "the Materials Project"}, {"formula": "CaNi", "space_group": "R-3m", "share_of_atoms": 0.16, "formation_energy_eV_per_atom": -0.114, "structure_is_from": "Alexandria"}], "energy_above_that_mixture_meV_per_atom": 109}, "notes_on_the_results": {"notes": ["No lower state came from starting with parallel or opposed spins."]}, "run_times": {"relaxation_and_ground_state": ["The learned potential PET-OMat, first guess at the structure, which DFT may not use (5 atoms): 9 s on 4 vCPUs (AMD EPYC).", "r²SCAN single point, 12 runs: from 5 s (5 atoms, 400 k-points, light settings) to 21 s (10 atoms, 200 k-points, spin-polarised, light settings) on 4 vCPUs (Intel Xeon), summing to 2.4 min.", "r²SCAN relaxation, 2 runs (5 atoms): 12 s (400 k-points, 4 steps) and 19 s (864 k-points, 5 steps) on 4 vCPUs (Intel Xeon).", "r²SCAN single point with band energies (5 atoms, 512 k-points, bands at 187 k-points): 14 s on 4 vCPUs (Intel Xeon).", "Together these used 13 vCPU-minutes."]}}